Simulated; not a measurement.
{"formula": "Ni7Zn6Ge2", "space_group": "Fd-3m", "property": "relaxed structure and formation energy", "method": {"name": "r²SCAN", "program": "dft", "known_error": "On alloys and other crystals with few anions or none in our tests, it missed measured formation enthalpies by 0.05 eV per atom and volumes by 1.5% on average. Its competing phases and elements may have used any of our builds. Put on one zero, their energies agreed within 0.13 meV per atom in nine of ten, but about one magnetic run in fifty ended in another state."}, "notes": ["A learned potential took the relaxation's first steps, and DFT finished it. No distortion of lower symmetry was looked for, except any that an order of spins or orbitals brings, so the crystal may be unstable against one.", "The hull is built from a list of measured and predicted phases of these elements, in the same method. Most of those were relaxed by a learned potential and then loosely by DFT, which in a few left the potential's cell as it was.", "In our tests the cohesive energies of 22 transition metals missed by 0.4 eV per atom on average, and a compound carries its elements' errors in proportion.", "The states at the Fermi level are averaged over about 0.1 eV.", "A label such as Ni1 counts that element's sites, in the structure's order.", "The formation energy is relative to ferromagnetic fcc Ni, hcp Zn and diamond Ge.", "Our list of phases has no other structure of this formula, so none was compared."], "structure": {"origin_choice": 2, "cell": {"a": 11.364}, "sites": [["Ni", "8a", 0.125, 0.125, 0.125], ["Ni", "48f", 0.3754, 0.125, 0.125], ["Zn", "16c", 0, 0, 0], ["Zn", "32e", 0.2511, 0.2511, 0.2511], ["Ge", "16d", 0.5, 0.5, 0.5]], "relaxed_in": "r²SCAN", "before_relaxation": {"source": "a calculated one from the Materials Project", "space_group": "Fd-3m", "origin_choice": 2, "cell": {"a": 11.512}, "sites": [["Ni", "8a", 0.125, 0.125, 0.125], ["Ni", "48f", 0.3756, 0.125, 0.125], ["Zn", "16c", 0, 0, 0], ["Zn", "32e", 0.2513, 0.2513, 0.2513], ["Ge", "16d", 0.5, 0.5, 0.5]]}}, "values": {"formation_energy_eV_per_atom": -0.229, "energy_above_hull_meV_per_atom": 22, "cohesive_energy_eV_per_atom": 3.51, "band_gap_eV": 0.0, "states_at_fermi_level_per_eV_per_atom": 0.41, "unenhanced_sommerfeld_coefficient_mJ_per_K2_per_mol_of_atoms": 0.97, "density_g_per_cm3": 8.58, "volume_Å3_per_atom": 12.23, "magnetic_order": "none", "dimensions_of_bonding": 3, "is_polar": false, "nearest_neighbours_Å": {"Ni–Zn": 2.45, "Ni–Ge": 2.46}, "neighbours": {"Ni1": "8 Zn (4 at 2.46 and 4 at 2.48 Å) and 6 Ni at 2.85 Å", "Ni2": "6 Zn (2 at 2.45, 2 at 2.46 and 2 at 2.47 Å), 2 Ge at 2.46 Å and 5 Ni (4 at 2.84 and 1 at 2.85 Å)", "Zn1": "8 Ni at 2.46 Å and 6 Zn at 2.85 Å", "Zn2": "7 Ni (3 at 2.45, 3 at 2.47 and 1 at 2.48 Å), 3 Ge at 2.83 Å and 3 Zn at 2.85 Å", "Ge": "6 Ni at 2.46 Å and 6 Zn at 2.83 Å"}, "lowest_mixture_of_other_formulas": [{"formula": "Ni6Zn5Ge", "space_group": "Immm", "share_of_atoms": 0.731, "formation_energy_eV_per_atom": -0.257, "structure_is_by_analogy": true}, {"formula": "NiGe", "space_group": "Pnma", "share_of_atoms": 0.145, "formation_energy_eV_per_atom": -0.263, "structure_is_from": "the Materials Project"}, {"formula": "Ni16Zn53", "space_group": "Cmce", "share_of_atoms": 0.124, "formation_energy_eV_per_atom": -0.201, "structure_is_from": "the Materials Project"}], "energy_above_that_mixture_meV_per_atom": 22}, "measured": ["Measured: density 8.35 g/cm³ (filled Ni2Ti type, X-ray density, X-ray diffraction)."], "notes_on_the_results": {"notes": ["The relaxed crystal is itself among the listed phases, one from the Materials Project, and the Materials Project or the COD lists a sample in its space group.", "No lower state came from starting with parallel or opposed spins."]}, "run_times": {"relaxation_and_ground_state": ["r²SCAN single point, 2 runs (spin-polarised): 8 s (30 atoms, 3×3×3 k-mesh) and 2.0 min (60 atoms, 54 k-points, light settings) on 16 vCPUs.", "r²SCAN single point, 11 runs (30 atoms): from 10 s (5×5×5 k-mesh, light settings) to 2.0 min (5×5×5 k-mesh, spin-polarised, light settings) on 4 vCPUs, summing to 8.2 min.", "r²SCAN relaxation (30 atoms, 5×5×5 k-mesh, 5 steps): 33 s on 4 vCPUs (AMD EPYC 9R45).", "r²SCAN single point with band energies (30 atoms, 5×5×5 k-mesh, bands at 29 k-points): 14 s on 16 vCPUs (AMD EPYC).", "Together these used 74 vCPU-minutes."]}}